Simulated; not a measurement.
{"formula": "BaScAu", "space_group": "P4/nmm", "property": "orbital make-up of the electronic states", "method": {"name": "r²SCAN, with Löwdin's projections of the states", "program": "our DFT code", "known_error": "In our tests on 61 crystals, our DFT code and VASP agreed within 0.05 eV on a centre and 1 point on a share nine times in ten, but another choice of orbitals often changes a share by 10 to 60% of itself, and typically moves a centre by 0.1 eV, or by 0.3 for an early metal's d and 0.7 for a metal's p."}, "notes": ["Our DFT code projects the states on free atoms' orbitals, made orthogonal by Löwdin's method, and our own script averages over energy, so counts and shares are approximate.", "A shell's centre is the mean energy of the middle 80% of its filled states, over all its element's atoms, and its marks are the means around their 10% and 90% points. Its count includes its share of the bonds, so a formally empty shell has one too.", "Energies are from the Fermi level, and states are counted down to −12 eV, or −17 for Ba 5p and Sc 3d. A shell may have gaps between its marks, so its centre is a mean and needn't be a level. Weight in a distant band can pull a mark far out, and the centre too.", "Densities of states are of both spins, and are converged to about 5%, except beside narrow peaks and in dips. Those at the Fermi level are averaged over about 0.1 eV, so beside a steep edge they take in its tail.", "The rest of the states lies in shells that aren't named, such as most elements' outer s, or in no orbital, as between the atoms. Most metals' empty p shells aren't projected on, so their neighbours' counts and shares take in part of that weight.", "The empty d shell of Ba is projected on for the shares, and not for the counts.", "The d shells of Ba and Sc are wide enough to take in part of the neighbours' states, so their weight in the filled states and at the Fermi level can be too high.", "These states are calculated without spin–orbit coupling, which would split Au 5d and Ba 5p."], "caution": "The crystal's structure or ground state is in some doubt; see the notes after the results.", "structure": {"origin_choice": 2, "cell": {"a": 4.889, "c": 7.585}, "sites": [["Ba", "2c", 0.25, 0.25, 0.3723], ["Sc", "2a", 0.75, 0.25, 0], ["Au", "2c", 0.25, 0.25, 0.8204]], "relaxed_in": "r²SCAN", "starting_structure": "a calculated one from the Alexandria database"}, "values": {"filled_shells": {"Ba 5p": {"electrons_per_atom": 6.0, "centre_eV": -14.13, "lower_mark_eV": -14.4, "upper_mark_eV": -13.9}, "Sc 3d": {"electrons_per_atom": 1.9, "centre_eV": -1.6, "lower_mark_eV": -5.1, "upper_mark_eV": -0.1}, "Au 5d": {"electrons_per_atom": 9.6, "centre_eV": -5.02, "lower_mark_eV": -5.2, "upper_mark_eV": -4.8}}, "states_at_the_fermi_level_per_eV_per_atom": 1.2, "mean_states_per_eV_per_atom_in_ranges_from_the_fermi_level": {"−1.5 to 0 eV": 0.75, "−0.3 to 0 eV": 1.34, "0 to 0.3 eV": 1.15, "0 to 1.5 eV": 1.03}, "shares_at_the_fermi_level_percent": {"Ba 5d": 42, "Sc 3d": 35, "Au 5d": 2, "the rest": 22}, "states_at_the_fermi_level_per_eV_per_atom_of_its_element": {"Ba 5d": 1.5, "Sc 3d": 1.26, "Au 5d": 0.059}}, "ground_state": {"method": "r²SCAN", "program": "our DFT code", "energy_above_hull_meV_per_atom": 85, "magnetic_order": "antiferromagnetic"}, "notes_on_the_results": {"notes": ["Within 1.5 eV of the Fermi level the density of states, per eV and atom and averaged over about 0.1 eV, is highest (1.50) at the upper end of that range. Within 1.5 eV of the Fermi level it is lowest (0.22) at −0.75 eV.", "The remaining notes are on the crystal's structure and ground state.", "DFT often gives a metal weak moments that the real one lacks, so this one's may not be real."]}, "run_times": {"this_property": ["Our DFT code, r²SCAN single point with density of states, 2 runs (12 atoms, 147 k-points, 980-point k-mesh for the density of states, spin-polarised): 66 to 68 s each on 16 vCPUs (Intel Xeon).", "Of these, the runs added for the analysis of the shells (methods run: r²SCAN) used 18 vCPU-minutes.", "Of these, the runs added for the analysis of the Fermi level (methods run: r²SCAN) used 18 vCPU-minutes.", "A calculation may also rest on runs that weren't added for it."]}}